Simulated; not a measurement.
{"formula": "NdMg2", "space_group": "Fd-3m", "property": "plasma frequency and Fermi velocity", "method": {"name": "r²SCAN", "program": "Our DFT code and BoltzTraP2 26.3.1", "known_error": "In our tests on 28 metals, its plasma frequencies missed the measured ones by 13% in the median and were mostly too high, most of all in the magnets Fe and FeSn, at 1.7 and 2.6 times the measured."}, "notes": ["BoltzTraP2 interpolated the bands from 752 irreducible k-points. The sums over the Fermi surface are at 300 K, without spin–orbit coupling. The plasma frequency is Drude's, unscreened. All electrons are taken to have one mean free path λ, which isn't calculated. Correlations that make electrons heavier are left out.", "The remaining notes are on the crystal's structure and ground state.", "Nd is calculated as trivalent, with its 4f electrons held in the core, so their moment and levels are left out. Its PAW file is pslibrary's, regenerated with an added f projector that was set by agreement with VASP."], "values": {"plasma_frequency_eV": 3.5, "rms_fermi_velocity_1e5_m_per_s": 3.63, "resistivity_times_mean_free_path_1e-16_ohm_m2": 15.5}, "structure": {"origin_choice": 2, "cell": {"a": 8.677}, "sites": [["Nd", "8a", 0.125, 0.125, 0.125], ["Mg", "16d", 0.5, 0.5, 0.5]], "relaxed_in": "r²SCAN", "starting_structure": "a measured one from the Crystallography Open Database"}, "ground_state": {"method": "r²SCAN", "program": "our DFT code", "energy_above_hull_meV_per_atom": 8, "magnetic_order_without_4f_moments": "none"}, "notes_on_the_results": {"notes": ["On their own k-mesh, these sums have 0.97 states per eV and atom at the Fermi level."]}, "run_times": {"this_property": ["Our DFT code, r²SCAN single point with band energies, 3 runs (6 atoms, 7×7×7 k-mesh): from 8 s (bands at 22 k-points) to 12 s (bands at 120 k-points) on 4 vCPUs (AMD EPYC), summing to 29 s.", "Our DFT code, r²SCAN single point with band energies, 6 runs (6 atoms, 7×7×7 k-mesh): from 6 s (bands at 286 k-points) to 15 s (bands at 752 k-points) on 16 vCPUs (AMD EPYC), summing to 61 s.", "BoltzTraP2, band interpolation and Boltzmann transport, 5 runs (6 atoms, 5 bands): from 4 s (22 irreducible k-points) to 15 s (752 irreducible k-points) on 4 vCPUs (AMD EPYC), summing to 32 s.", "Together these used 20 vCPU-minutes."]}}